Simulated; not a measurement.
{"formula": "LuIr", "space_group": "Pm-3m", "property": "relaxed structure and ground state", "method": {"name": "revPBE", "program": "dft", "in_general": "The crystal is relaxed with density functional theory in a plane-wave PAW code, using revPBE, a GGA functional, with spin. DFT starts from a learned potential's guess (PET-MAD or PET-OMat) where that lies near the starting structure, and from the starting structure too where the guess goes far. A few collinear magnetic orders are tried wherever a moment survives, and the relaxation keeps the starting symmetry unless such an order lowers it. All this is at 0 K, for perfectly ordered crystals, without zero-point energy, spin–orbit coupling, a Hubbard U or long-range dispersion forces."}, "structure": {"cell": {"a": 3.379}, "sites": [["Lu", "1a", 0, 0, 0], ["Ir", "1b", 0.5, 0.5, 0.5]], "relaxed_in": "revPBE", "starting_structure": "a measured one from the Crystallography Open Database", "before_relaxation": {"space_group": "Pm-3m", "cell": {"a": 3.332}, "sites": [["Lu", "1a", 0, 0, 0], ["Ir", "1b", 0.5, 0.5, 0.5]]}}, "values": {"volume_Å3_per_atom": 19.3, "density_g_per_cm3": 15.8, "formation_energy_eV_per_atom": -0.875, "band_gap_eV": 0.0, "magnetic_order": "none"}, "measured": ["Measured at an unlisted temperature: a = 3.332 Å (Dwight et al., Acta Crystallographica 18, 835, 1965; COD 2310895). The relaxed volume is 4.3% larger."], "notes_on_the_results": {"notes": ["Relaxed LuIr: space group Pm-3m, 2 atoms in the primitive cell, 19.30 Å³ per atom, 15.80 g/cm³", "Neighbours: Lu has 8 Ir at 2.93 Å and 6 Lu at 3.38 Å. Ir has 8 Lu at 2.93 Å and 6 Ir at 3.38 Å.", "Formation energy: −0.875 eV per atom, from hcp Lu (space group P6_3/mmc) and fcc Ir (space group Fm-3m).", "Magnetism: no moments. No lower state came from starting with parallel spins. The first, coarse run had moments, which died in the relaxation.", "Band gap (revPBE): none, so it is a metal. The density of states at the Fermi level, averaged over about 0.1 eV, is 0.37 per eV per atom."]}, "run_times": {"this_calculation": ["revPBE single point, 4 runs (2 atoms): from 2 s (1,372 k-points, light settings) to 4 s (1,372 k-points, spin-polarised, light settings) on 4 vCPUs (AMD EPYC), summing to 11 s.", "revPBE relaxation, 3 runs (2 atoms): from 17 s (5,488 k-points, 4 steps) to 37 s (2,916 k-points, spin-polarised, 6 steps) on 4 vCPUs, summing to 87 s.", "revPBE single point with band energies (2 atoms, 1,024 k-points, bands at 190 k-points): 2 s on 4 vCPUs (AMD EPYC).", "Together these used 6.7 vCPU-minutes."]}}